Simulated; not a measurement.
{"formula": "Mg4Pt2Au", "space_group": "R-3m", "property": "plasma frequency and Fermi velocity", "method": {"name": "r²SCAN", "program": "The DFT code and BoltzTraP2 26.3.1", "known_error": "In our tests on 28 metals, its plasma frequencies missed the measured ones by 13% in the median and were mostly too high, most of all in the magnets Fe and FeSn, at 1.7 and 2.6 times the measured."}, "notes": ["BoltzTraP2 interpolated the bands from 169 irreducible k-points. The sums over the Fermi surface are at 300 K, without spin–orbit coupling. The plasma frequency is Drude's, unscreened. All electrons are taken to have one mean free path λ, which isn't calculated. Correlations that make electrons heavier are left out."], "values": {"plasma_frequency_eV": 5.59, "rms_fermi_velocity_1e5_m_per_s": 7.79, "resistivity_times_mean_free_path_1e-16_ohm_m2": 13.0, "lowest_plasma_frequency_eV": 4.71, "highest_plasma_frequency_eV": 5.98, "resistivity_times_mean_free_path_along_best_axis_1e-16_ohm_m2": 11.8, "resistivity_times_mean_free_path_along_worst_axis_1e-16_ohm_m2": 16.3}, "structure": {"cell": {"a": 4.499, "c": 21.413}, "sites": [["Mg", "6c", 0, 0, 0.1302], ["Mg", "6c", 0, 0, 0.3844], ["Pt", "6c", 0, 0, 0.2544], ["Au", "3a", 0, 0, 0]], "relaxed_in": "r²SCAN", "starting_structure": "a calculated one from the Alexandria database"}, "ground_state": {"method": "r²SCAN", "program": "dft", "energy_above_hull_meV_per_atom": 29, "magnetic_order": "none"}, "notes_on_the_results": {"notes": ["The plasma frequency is 5.98 eV in the ab plane and 4.71 along c, with a root mean square of 5.59. On their own k-mesh, these sums have 0.35 states per eV and atom at the Fermi level.", "The resistivity times λ is 11.8 × 10⁻¹⁶ Ω m² in the ab plane and 16.3 along c, with a harmonic mean of 13.0."]}, "run_times": {"this_property": ["r²SCAN single point with band energies, 2 runs (7 atoms, 392 k-points): 12 s (bands at 88 k-points) and 15 s (bands at 169 k-points) on 4 vCPUs (AMD EPYC).", "r²SCAN single point with band energies (7 atoms, 392 k-points, bands at 320 k-points): 8 s on 16 vCPUs (AMD EPYC).", "BoltzTraP2, band interpolation and Boltzmann transport, 2 runs (7 atoms): 9 s (3 bands, 169 irreducible k-points) and 10 s (4 bands, 88 irreducible k-points) on 4 vCPUs (AMD EPYC).", "Together these used 5.2 vCPU-minutes."]}}